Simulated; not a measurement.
{"formula": "CuCd(AsO4)(OH)", "space_group": "Pnma", "property": "band gap", "method": {"name": "HSE06, without phonons or spin–orbit coupling", "program": "dft", "known_error": "In our tests on nine magnetic oxides of copper, HSE06's gap was always wider than the measured one, by 1.4 eV on average."}, "notes": ["Whether the gap is direct is judged in the zone of the magnetic cell, which is twice as large as the crystal's primitive cell and folds its bands.", "Excitations within a partly filled d shell can absorb light far below this gap.", "The remaining notes are on the crystal's structure and ground state.", "r²SCAN can choose the wrong magnetic order, or give one to a crystal that really has none."], "values": {"band_gap_eV": 3.42, "gap_type": "direct", "least_direct_gap_eV": 3.42, "sizes_of_the_largest_moments_within_atomic_spheres_μB": {"Cu": 0.77}}, "structure": {"cell": {"a": 7.394, "b": 5.876, "c": 9.113}, "sites": [["Cu", "4a", 0, 0, 0], ["Cd", "4c", 0.1237, 0.25, 0.3162], ["H", "4c", 0.2608, 0.25, 0.0275], ["As", "4c", 0.1307, 0.25, 0.659], ["O", "4c", 0.1372, 0.25, 0.0695], ["O", "4c", 0.3193, 0.25, 0.5462], ["O", "4c", 0.4655, 0.25, 0.9681], ["O", "8d", 0.1247, 0.0105, 0.762]], "relaxed_in": "r²SCAN", "starting_structure": "a measured one from the Crystallography Open Database"}, "ground_state": {"method": "r²SCAN", "program": "dft", "energy_above_hull_meV_per_atom": 0, "band_gap_eV": 1.26, "magnetic_order": "antiferromagnetic"}, "run_times": {"this_property": ["HSE06 single point (72 atoms, 9 k-points, spin-polarised): 80 s on 32 vCPUs (AMD EPYC)."]}}